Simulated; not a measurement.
{"formula": "TiV3Al2C2", "space_group": "P3m1", "property": "relaxed structure and formation energy", "method": {"name": "r²SCAN", "program": "dft", "known_error": "On alloys and other crystals with few anions or none in our tests, it missed measured formation enthalpies by 0.05 eV per atom and volumes by 1.5% on average. Its competing phases and elements may have used any of our builds. Put on one zero, their energies agreed within 0.13 meV per atom in nine of ten, but about one magnetic run in fifty ended in another state."}, "notes": ["A learned potential took the relaxation's first steps, and DFT finished it. No distortion of lower symmetry was looked for, except any that an order of spins or orbitals brings, so the crystal may be unstable against one.", "The hull is built from a list of measured and predicted phases of these elements, in the same method. Most of those were relaxed by a learned potential and then loosely by DFT, which in a few left the potential's cell as it was.", "In our tests the cohesive energies of 22 transition metals missed by 0.4 eV per atom on average, and a compound carries its elements' errors in proportion.", "The states at the Fermi level are averaged over about 0.1 eV.", "A label such as V1 counts that element's sites, in the structure's order.", "The formation energy is relative to ω-Ti (lower in r²SCAN than its usual form), bcc V, fcc Al and graphite.", "Our list of phases has no other structure of this formula, so none was compared."], "structure": {"cell": {"a": 2.919, "c": 13.302}, "sites": [["Ti", "1a", 0, 0, 0], ["V", "1a", 0, 0, 0.3344], ["V", "1b", "1/3", "2/3", 0.5012], ["V", "1b", "1/3", "2/3", 0.8249], ["Al", "1a", 0, 0, 0.6629], ["Al", "1b", "1/3", "2/3", 0.1729], ["C", "1c", "2/3", "1/3", 0.4176], ["C", "1c", "2/3", "1/3", 0.9079]], "relaxed_in": "r²SCAN", "before_relaxation": {"source": "a calculated one, made by putting other elements into a structure from the Materials Project or the Crystallography Open Database and relaxing it with the learned potential PET-OMat", "space_group": "P3m1", "cell": {"a": 2.949, "c": 13.285}, "sites": [["Ti", "1a", 0, 0, 0], ["V", "1a", 0, 0, 0.3347], ["V", "1b", "1/3", "2/3", 0.5011], ["V", "1b", "1/3", "2/3", 0.8264], ["Al", "1a", 0, 0, 0.6633], ["Al", "1b", "1/3", "2/3", 0.174], ["C", "1c", "2/3", "1/3", 0.418], ["C", "1c", "2/3", "1/3", 0.9089]]}}, "values": {"formation_energy_eV_per_atom": -0.636, "energy_above_hull_meV_per_atom": 5, "cohesive_energy_eV_per_atom": 5.77, "band_gap_eV": 0.0, "states_at_fermi_level_per_eV_per_atom": 0.52, "unenhanced_sommerfeld_coefficient_mJ_per_K2_per_mol_of_atoms": 1.22, "density_g_per_cm3": 4.71, "volume_Å3_per_atom": 12.27, "magnetic_order": "none", "dimensions_of_bonding": 3, "is_polar": true, "nearest_neighbours_Å": {"V–C": 2.01, "Ti–C": 2.08, "V–Al": 2.73}, "neighbours": {"Ti": "3 C at 2.08 Å, 3 Al at 2.85 Å, 3 V at 2.87 Å and 6 Ti at 2.92 Å", "V1 and V2": "3 C at 2.02 Å, 3 Al at 2.73 Å and 9 V at 2.79 to 2.92 Å", "V3": "3 C at 2.01 Å, 3 Al at 2.74 Å, 3 Ti at 2.87 Å and 6 V at 2.92 Å", "Al1": "6 V (3 at 2.73 and 3 at 2.74 Å) and 6 Al at 2.92 Å [anticuboctahedron]", "Al2": "3 V at 2.73 Å, 3 Ti at 2.85 Å and 6 Al at 2.92 Å [anticuboctahedron]", "C1": "6 V at 2.02 Å [CV₆ octahedron]", "C2": "3 V at 2.01 Å and 3 Ti at 2.08 Å [CV₃Ti₃ octahedron]"}, "lowest_mixture_of_other_formulas": [{"formula": "V2AlC", "space_group": "P6_3/mmc", "share_of_atoms": 0.75, "formation_energy_eV_per_atom": -0.59, "structure_is_from": "the Materials Project"}, {"formula": "Ti2AlC", "space_group": "P6_3/mmc", "share_of_atoms": 0.25, "formation_energy_eV_per_atom": -0.792, "structure_is_from": "the Materials Project"}], "energy_above_that_mixture_meV_per_atom": 5}, "notes_on_the_results": {"notes": ["Through its 3 C, Ti shares edges with 3 V, and corners with 6 Ti (Ti–C–Ti 89°) and 3 V. Through their 3 C, V1 and V2 each share edges with 3 V, and corners with 9 V (V–C–V 93 to 180°). Through its 3 C, V3 shares edges with 3 Ti, and corners with 3 Ti and 6 V (V–C–V 93°). That count leaves out Al.", "No lower state came from starting with parallel or opposed spins."]}, "run_times": {"relaxation_and_ground_state": ["r²SCAN single point, 8 runs (8 atoms): from 8 s (432 k-points, light settings) to 18 s (432 k-points, spin-polarised, light settings) on 4 vCPUs (AMD EPYC), summing to 1.8 min.", "r²SCAN single point, 3 runs (16 atoms, spin-polarised, light settings): from 12 s (225 k-points) to 20 s (216 k-points) on 16 vCPUs (AMD EPYC), summing to 52 s.", "r²SCAN relaxation (8 atoms, 441 k-points, 5 steps): 14 s on 4 vCPUs (AMD EPYC).", "r²SCAN single point with band energies (8 atoms, 576 k-points, bands at 259 k-points): 9 s on 16 vCPUs (AMD EPYC).", "Together these used 24 vCPU-minutes."]}}